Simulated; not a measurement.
{"what": "The least recoil energy that knocks Hf off a surface, as in sputtering and in the ion step of plasma atomic layer etching", "surface": "bare amorphous HfO₂", "kick": "It's given to the Hf atom, along the outward normal.", "series": "Other records change the material, its ending, the modifier, its coverage, the kicked atoms or the angle.", "method": "Born–Oppenheimer molecular dynamics in plane-wave PAW DFT, with r²SCAN in VASP, a cutoff of 400 eV and no dipole correction. It has Γ alone, Gaussian smearing of 0.08 eV, whose free energy it follows, and the PAW files H, Hf_pv and O.", "search": "The kicked atoms are given one common velocity, and the rest start still, at 0 K. Velocity Verlet moves them on VASP's forces, with no thermostat and a time step that keeps each move under about 0.1 Å. As bonds stretch, the electrons are solved again from spin-polarised starts, and a lower state is taken. A trial near the threshold then goes back to about where that state became the lower. The energy that it still gains is added to the outward motion of the kicked atoms and their ligands. A trial ends once the leading atom has turned back, or has come clear, with whatever it carries, by 2.5 Å more than the covalent radii's sum and at least 4 Å, or by 0.8 Å less once it's over the whole slab and pulled by under 0.2 eV/Å. One that does neither in 1.6 ps or 700 steps, or that nears the slab's next image, counts as not leaving. One that is clear counts as leaving if it has energy to spare. That is its kinetic energy along the normal, less the binding that remains and the numerical drift of the total energy, of which a hot molecule, or one with atoms that weren't kicked, is charged only its rise's share. The binding comes from the slab and the fragment calculated apart, each neutral and as it stands. Kicks are tried until one that takes it off and one that doesn't lie within 6%. That assumes that a stronger kick never does less, which can fail where the atom runs into others or can take them with it. Where that seemed likely, a weaker kick was tried too.", "limits": "This is one site and one direction, and counts only the first flight. What leaves is taken to be neutral, and the electrons stay in their lowest state that was found. Their total spin is free to change, which a real flight may be too quick for, and would then cost more. There are no vibrations, which would spread the threshold, and no spin–orbit coupling, which would lower it for a heavy open-shell atom. It isn't the ion energy at which sputtering begins, since an ion passes on only part of its energy, and that has to be turned outwards.", "check_against_measurements": "Three thresholds in r²SCAN were checked against electron-beam damage. A threshold's largest part is the energy to free an atom, which was checked by 24 elements' cohesive energies, without zero-point or spin–orbit terms. In r²SCAN those are a mean of 0.36 eV (6%) off, and the differences between elements 0.51 eV (25%), of which 94% have the right sign. The three thresholds meet the marks that were set beforehand, and those differences miss theirs, of 20%. Neither check has a surface of this sort, so it's unchecked.", "slab": "Hf₂₈H₆O₅₉, over 119 Å². The slab was cut from a glass that the learned potential PET-MAD-S 1.6 quenched from the melt, and that r²SCAN+rVV10 relaxed to zero stress. Its lower part is held, and carries three split water molecules. That potential placed the water, and annealed the slab, and r²SCAN+rVV10 then chose among several forms. This is one patch of 1.2 nm² of one glass, whose sites differ from each other and from other patches'. Its lattice is r²SCAN+rVV10's, from our DFT code. Its free atoms were relaxed in r²SCAN in VASP, to a largest force of 0.04 eV/Å.", "threshold_in_r²SCAN": {"eV": 19.0, "between_eV": [18.73, 19.41], "found": "where the spare energy vanishes, by interpolation", "the_Hf_leaves_just_above_it_as": "HfO₂", "note": "After a kick of 18.73 eV, HfO₂ comes clear, but too slowly along the normal to get away. It then still has 1.3 eV of sideways motion, and wasn't followed further, so it might bounce off, and a kick under this threshold remove it in the end."}, "the_kicked_atoms": {"about": "In r²SCAN, before the kick. Bonds are judged by distance, up to 1.25 times the covalent radii's sum, but none is counted between a compound's cations, and only one for an H on a non-metal. Bader's charges scatter by about 0.1 e between like atoms.", "kicked_mass_Da": 178.5, "depth_of_the_Hf_under_the_highest_atom_Å": 1.85, "bonds_to_the_rest_Å": {"Hf–O": [2.0, 2.01, 2.02, 2.05, 2.21]}, "Bader_charges_e": {"the_kicked_Hf": 2.57, "mean_of_the_atoms_that_hold_it": {"O": -1.31}}, "the_slab's_gap_on_these_k_points_eV": 4.3}, "frozen_removal_energy": {"about": "The energy to take the kicked atoms far away with every atom frozen, theirs and the slab's, as single points on the r²SCAN structure. The slab and the free atoms are each neutral, and each the lowest that a few starting spins led to. The other methods start from r²SCAN's electronic states, and only rVV10 has long-range dispersion. Nothing relaxes, so it's more than a desorption energy.", "eV": {"r²SCAN": 23.36, "r²SCAN+rVV10": 23.67, "PBEsol": 23.52, "RPBE": 21.24, "HSE06": 23.29}, "the_methods": "agree that it costs energy", "spread_eV": 2.43, "spread_%_of_r²SCAN's": 10.4, "moments_in_r²SCAN_μB": {"free Hf": 2, "the slab that is left": 3.99}}, "trials_in_r²SCAN": [{"kick_eV": 18.08, "outcome": "the Hf turned back, while still moving fast sideways", "after_fs": 649, "steps_calculated": 234, "highest_rise_Å": 4.43, "drift_of_the_total_energy_%_of_the_kick": 6.0}, {"kick_eV": 18.73, "outcome": "HfO₂ comes clear, but would fall back", "after_fs": 330, "steps_calculated": 131, "highest_rise_Å": 4.79, "binding_that_remains_eV": 0.25, "spare_eV": -0.22, "drift_of_the_total_energy_%_of_the_kick": 3.2}, {"kick_eV": 19.41, "outcome": "HfO₂ leaves", "after_fs": 277, "steps_calculated": 117, "highest_rise_Å": 4.76, "binding_that_remains_eV": 0.16, "spare_eV": 0.31, "drift_of_the_total_energy_%_of_the_kick": 3.1}, {"kick_eV": 21.9, "outcome": "HfO₂ leaves", "after_fs": 220, "steps_calculated": 104, "highest_rise_Å": 4.99, "kinetic_energy_along_the_normal_eV": 2.47, "binding_that_remains_eV": 0.13, "spare_eV": 2.06, "drift_of_the_total_energy_%_of_the_kick": 2.4}, {"kick_eV": 26.53, "outcome": "HfO₂ leaves", "after_fs": 175, "steps_calculated": 98, "highest_rise_Å": 5.16, "kinetic_energy_along_the_normal_eV": 5.35, "binding_that_remains_eV": 0.23, "spare_eV": 4.83, "drift_of_the_total_energy_%_of_the_kick": 1.8}, {"kick_eV": 33.01, "outcome": "HfO₂ leaves", "after_fs": 155, "steps_calculated": 103, "highest_rise_Å": 5.52, "kinetic_energy_along_the_normal_eV": 8.81, "binding_that_remains_eV": 0.25, "spare_eV": 8.23, "drift_of_the_total_energy_%_of_the_kick": 1.7}], "the_slowest_flight_that_left": {"about": "In r²SCAN, after the kick of 19.41 eV. The rise, the kinetic energy and the pull are along the normal, for the centre of mass of the kicked atoms with any ligands that hung on them, less any that have broken away. Their moment is that within the PAW spheres, which hold only part of it.", "columns": ["fs", "rise_Å", "kinetic_energy_eV", "the_cell's_potential_energy_eV", "pull_back_eV_per_Å", "moment_μB"], "rows": [[13.03, 0.58, 17.27, 1.94, 5.86, 0.0], [23.82, 1.03, 14.29, 4.35, 7.47, 0.0], [38.51, 1.56, 10.13, 7.14, 7.75, 0.0], [54.97, 2.06, 6.87, 9.01, 4.66, 0.0], [72.49, 2.5, 5.14, 10.88, 5.19, 0.0], [98.27, 3.0, 2.23, 11.04, 3.6, 0.0], [136.15, 3.51, 0.98, 13.26, 3.99, 0.0], [196.42, 4.01, 0.45, 13.14, -1.81, 0.0], [253.88, 4.51, 1.22, 13.46, 1.49, 0.0]], "hardest_pull_eV_per_Å": 7.94, "at_a_rise_of_Å": 1.39, "as_HfO₂_comes_clear": {"angle_from_the_normal_deg": 51, "kinetic_energy_of_its_sideways_motion_eV": 1.12, "kinetic_energy_of_its_rotation_and_vibration_eV": 0.86, "kinetic_energy_of_the_slab_eV": 4.65, "largest_move_of_an_atom_of_the_slab_Å": 0.69}}, "least_energy_of_a_particle_that_could_give_the_kick": {"about": "By the kinematics of one elastic head-on collision, from the r²SCAN threshold. They hold only for one direct hit from behind the atom, as by an electron that has crossed a thin foil, and aren't thresholds for a plasma's ions.", "an_ion_eV": {"He": 222.0, "Ne": 52.1, "Ar": 31.8, "Kr": 21.9, "Xe": 19.5}, "an_electron_keV": 846.0}, "tests_of_the_method": {"The frozen removal energy in r²SCAN on a shifted 2×2 mesh": {"eV": 23.36, "difference_eV": 0.0, "difference_%": 0.0}}, "structure": {"about": "In Å, with atoms counted from 0.", "cell": [[11.045, 0.0, 0.0], [-0.301, 10.819, 0.0], [0.0, 0.0, 25.1]], "symbols": ["O", "O", "O", "Hf", "Hf", "O", "O", "O", "Hf", "O", "Hf", "Hf", "O", "O", "O", "O", "O", "Hf", "O", "Hf", "Hf", "O", "O", "Hf", "O", "O", "O", "O", "O", "Hf", "O", "O", "Hf", "O", "Hf", "Hf", "O", "Hf", "O", "O", "O", "O", "O", "O", "O", "O", "Hf", "Hf", "Hf", "O", "O", "Hf", "O", "O", "Hf", "O", "O", "O", "O", "Hf", "O", "Hf", "O", "Hf", "O", "O", "O", "O", "Hf", "O", "Hf", "O", "Hf", "Hf", "O", "O", "O", "O", "Hf", "O", "O", "O", "O", "Hf", "O", "H", "H", "O", "H", "H", "O", "H", "H"], "positions": [[4.261, 1.958, 4.916], [9.528, 8.735, 4.066], [10.165, 4.413, 4.75], [1.026, 4.792, 4.981], [-0.088, 9.996, 4.558], [4.146, 7.474, 2.655], [6.901, 8.256, 4.61], [1.971, 3.436, 3.627], [3.057, 7.979, 4.209], [5.046, 4.194, 6.951], [2.333, 1.742, 4.914], [5.618, 2.347, 6.356], [9.872, 0.572, 5.287], [7.57, 2.533, 5.751], [1.544, 9.102, 3.87], [0.983, 5.385, 6.872], [2.018, 6.307, 4.3], [8.725, 8.243, 5.782], [9.403, 6.454, 6.39], [8.717, 4.309, 6.109], [5.617, 9.168, 6.042], [10.53, 9.066, 6.431], [4.153, 6.135, 8.337], [3.988, 3.956, 8.719], [4.279, 2.08, 8.061], [5.564, 0.263, 6.567], [1.72, 0.124, 5.932], [3.958, 7.954, 6.117], [6.887, 7.56, 6.973], [8.797, 1.012, 6.78], [7.66, 9.826, 6.836], [9.74, 2.813, 7.216], [-0.152, 6.857, 7.828], [7.726, 4.499, 7.956], [0.732, 10.249, 7.7], [0.517, 3.438, 7.92], [1.548, 3.061, 6.13], [6.206, 5.764, 7.69], [1.466, 8.172, 7.661], [9.428, 8.085, 8.851], [9.953, 0.189, 8.285], [10.309, 5.052, 8.597], [6.846, 1.814, 8.203], [5.725, 4.431, 9.626], [5.192, 9.052, 8.168], [2.834, 10.185, 8.486], [5.104, 0.276, 8.621], [3.387, 7.977, 8.179], [7.377, 8.719, 8.748], [0.986, 1.496, 8.378], [3.762, 2.984, 10.555], [7.399, 3.091, 9.653], [-0.08, 3.122, 10.171], [0.493, 6.809, 9.892], [5.033, 4.179, 11.792], [6.765, 6.893, 9.406], [0.487, 9.919, 9.775], [4.431, 0.322, 10.496], [6.651, 10.425, 9.583], [10.745, 1.034, 10.022], [8.349, 4.686, 10.694], [10.314, 5.108, 10.573], [8.743, 1.648, 10.399], [2.342, 10.195, 10.899], [2.014, 4.15, 9.164], [6.264, 2.487, 11.195], [7.927, 8.66, 10.936], [3.036, 8.138, 10.255], [10.242, 8.567, 10.798], [6.238, 5.709, 12.332], [7.541, 6.518, 11.193], [4.489, 2.846, 13.132], [7.645, 10.766, 11.262], [4.928, 1.073, 12.316], [1.539, 1.284, 11.114], [9.677, 10.437, 11.431], [6.64, 0.141, 12.674], [0.854, 4.959, 11.808], [1.889, 3.319, 11.031], [9.548, 6.765, 11.59], [3.351, 5.323, 11.563], [3.11, 10.625, 12.652], [0.979, 8.434, 11.927], [1.96, 6.804, 11.282], [6.962, 5.309, 5.578], [6.879, 6.044, 4.958], [6.892, 8.544, 3.691], [1.034, 0.885, 3.479], [0.503, 1.544, 3.021], [2.618, 3.776, 3.006], [4.565, 9.685, 4.312], [4.377, 10.627, 4.22], [3.936, 6.808, 2.0]], "held_atoms": [0, 1, 2, 3, 4, 5, 6, 7, 8, 9, 10, 11, 12, 13, 14, 15, 16, 17, 18, 19, 20, 21, 24, 25, 26, 27, 28, 29, 30, 31, 32, 33, 34, 35, 36, 37, 38, 42, 44, 47, 84, 85, 86, 87, 88, 89, 90, 91, 92], "kicked_atoms": [83], "direction_of_the_kick": [0, 0, 1], "moves_of_over_0.2_Å_by_the_end_of_the_trial_at_19.41_eV": {"O 39": [-0.32, -0.12, -0.29], "O 43": [0.16, -0.14, 0.24], "O 45": [-0.05, 0.12, -0.18], "Hf 46": [0.19, 0.07, 0.01], "O 50": [0.07, 0.61, 0.31], "O 53": [-0.22, 0.29, -0.07], "Hf 54": [0.46, -0.33, 0.32], "O 57": [0.09, 0.36, -0.05], "O 58": [0.17, 0.17, -0.04], "O 60": [0.19, 0.07, 0.2], "Hf 61": [0.21, 0.18, 0.1], "Hf 63": [0.15, 0.03, -0.29], "O 64": [0.16, -0.31, -0.1], "O 65": [0.21, -0.11, 0.21], "O 66": [-0.11, -0.03, -0.26], "O 67": [0.1, 0.33, -0.19], "Hf 68": [-0.23, 0.0, -0.46], "O 69": [0.09, -0.05, 0.24], "O 71": [0.23, -0.35, 0.21], "Hf 73": [0.14, -0.34, 0.14], "O 74": [-0.21, 0.02, 0.04], "O 76": [0.13, -0.28, -0.02], "O 80": [-3.19, -1.62, 5.32], "O 81": [0.09, -0.12, -0.17], "O 82": [-0.53, -1.68, 4.34], "Hf 83": [-0.84, -1.67, 4.76]}}, "run_times": ["r²SCAN relaxation in VASP (93 atoms): 568 s on 16 vCPUs (AMD EPYC).", "single point in VASP (r²SCAN), 9 runs (90 to 93 atoms): 109 to 2,894 s each on 16 vCPUs (AMD EPYC, Intel Xeon).", "single points of a free atom or molecule in VASP, in several spin states (r²SCAN), 6 runs (1 to 3 atoms): 73 to 712 s each on 16 vCPUs (AMD EPYC, Intel Xeon).", "a leg of a r²SCAN trajectory in VASP, 19 runs (93 atoms): 1,277 to 5,224 s each on 16 vCPUs (AMD EPYC, Intel Xeon).", "single points in VASP (r²SCAN, r²SCAN+rVV10, PBEsol, RPBE), 2 runs (92 to 93 atoms): 222 to 961 s each on 16 vCPUs (AMD EPYC).", "single points of a free atom or molecule in VASP, in several spin states (r²SCAN, r²SCAN+rVV10, PBEsol, RPBE) (1 atoms): 642 s on 16 vCPUs (AMD EPYC).", "r²SCAN single point in VASP, with Bader's charges by critic2 (93 atoms): 232 s on 16 vCPUs (AMD EPYC).", "single points in VASP (r²SCAN, HSE06), 2 runs (92 to 93 atoms): 943 to 3,558 s each on 16 vCPUs (AMD EPYC, Intel Xeon).", "single points of a free atom or molecule in VASP, in several spin states (r²SCAN, HSE06) (1 atoms): 798 s on 16 vCPUs (Intel Xeon)."]}